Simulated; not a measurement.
{"formula": "MnTi(SO4)3", "space_group": "R3c", "property": "piezoelectric response", "method": {"name": "r²SCAN+U (U = 1.7 eV on Mn and 1.4 eV on Ti), from the Berry phases and stresses of strained cells, the Born charges and the vibrations at Γ, at 0 K, with those charges from Berry phases, and with the electronic permittivity in HSE06, in its magnetic order", "program": "dft", "known_error": "In our tests of r²SCAN on three crystals like wurtzite, d₃₃ was 2 to 20% from the measured one, and a soft crystal's coefficients, or those whose electrons' and atoms' parts largely cancel, can be much further off; none of those tests was on a magnet."}, "notes": ["Perturbation theory here doesn't take r²SCAN with spin, so the electronic permittivity, on which k² and g rest in part, is HSE06's. In our tests HSE06's electronic permittivity was 5% below the measured one in MnO, and 7 to 25% below PBEsol+U's in four oxides.", "The coefficients are the independent ones of one domain, in Voigt's notation, with x along a and y in the plane of a and b. e is for a held strain, and d for a free crystal. Both change sign in the inverted crystal.", "The remaining notes are on the crystal's structure and ground state.", "In our tests on oxides of divalent Mn or Ni, the gap in r²SCAN with a U was mostly too narrow, by up to 1.8 eV.", "r²SCAN+U can choose the wrong magnetic order, or give one to a crystal that really has none."], "structure": {"cell": {"a": 8.246, "c": 23.972}, "sites": [["Mn", "6a", 0, 0, 0.0097], ["Ti", "6a", 0, 0, 0.2057], ["S", "18b", 0.054, 0.3718, 0.2761], ["O", "18b", 0.039, 0.2352, 0.9616], ["O", "18b", 0.0778, 0.229, 0.5675], ["O", "18b", 0.0808, 0.2175, 0.2531], ["O", "18b", 0.1873, 0.446, 0.3249]], "relaxed_in": "r²SCAN+U (U = 1.7 eV on Mn and 1.4 eV on Ti)", "starting_structure": "a guess, made by putting other elements into another crystal's structure, and relaxing or resizing it with learned potentials"}, "values": {"largest_longitudinal_e_C_per_m2": 0.16, "largest_longitudinal_d_pC_per_N": 3.4, "largest_shear_d_pC_per_N": 6.6, "size_of_hydrostatic_d_pC_per_N": 1.1, "largest_longitudinal_g_mV_m_per_N": 32.8, "largest_thickness_coupling_k2_percent": 0.3, "largest_shear_thickness_coupling_k2_percent": 0.8, "largest_clamped_film_e31f_C_per_m2": 0.21, "largest_harvesting_figure_GPa": 0.42, "e_C_per_m2": {"e15": 0.05, "e22": 0.16, "e31": -0.06, "e33": -0.07}, "d_pC_per_N": {"d15": -1.0, "d22": 3.2, "d31": -0.6, "d33": 0.0}, "elastic_constants_GPa": {"C11": 77.0, "C12": 23.8, "C13": 69.0, "C33": 148, "C44": 57.8, "C14": -16.7}}, "ground_state": {"method": "r²SCAN+U", "program": "dft", "energy_above_hull_meV_per_atom": 0, "magnetic_order": "antiferromagnetic"}, "notes_on_the_results": {"notes": ["The longitudinal e is largest in size along (x, y, z) = (0.00, 1.00, 0.09), at +0.16 C/m². Of that, −0.10 comes from the electrons with the atoms held, and +0.26 from the atoms' shifts, to which the vibration at 204 cm⁻¹ (51% O and 40% Ti, by kinetic energy) gives +0.27.", "A plate's most nearly longitudinal thickness vibration has a coupling k² of up to 0.3%, with the plate's normal along (x, y, z) = (0.00, −0.99, 0.10). Along it, the static permittivity with the cell held is 11.5, and the stiffness against stretching is 73 GPa. A shear thickness vibration's k² is up to 0.8%, with the normal along a. Its motion is along (x, y, z) = (0.00, 0.92, 0.40), with an e of 0.12 C/m² in size and a stiffness at zero field of 19.4 GPa. The static permittivity along that normal is 11.4.", "In a film that its substrate holds in the plane, the transverse coefficient e₃₁,f, which is the charge on its faces for a stretch in the plane, is up to 0.21 C/m² in size, with the film's normal along (x, y, z) = (0.00, 0.98, 0.19). With that normal, e₃₁,f is −0.21 C/m² for a stretch along (x, y, z) = (1.00, 0.00, 0.00), against −0.14 for one across that. Of the −0.21, +0.15 comes from the electrons with the atoms held, and −0.36 from the atoms' shifts, to which the vibration at 204 cm⁻¹ (51% O and 40% Ti, by kinetic energy) gives −0.42. The harvesting figure e₃₁,f²/ε is up to 0.42 GPa, with the normal along (x, y, z) = (0.00, 0.98, 0.18), where the film's relative permittivity is 11.6.", "In size, the largest longitudinal d is 3.4 pC/N, along (x, y, z) = (0.00, −0.99, 0.15). The largest voltage coefficient g of a plate with electrodes on its faces, which is d over the free crystal's permittivity, both along its normal, is 32.8 mV m/N, along (x, y, z) = (0.00, −0.99, 0.13). The largest shear coefficient of any cut is 6.6 pC/N in size, with the field along a, and the shear in a plane that contains the field. The hydrostatic coefficient, which is the polarisation that an equal pressure on all sides gives, is 1.1 pC/N in size. For a field along the polar axis, in whichever sense gives the larger result, the least of the three principal strain coefficients is 0.0 pC/N. That is no further from zero than its error of 0.8 pC/N, so its sign isn't settled.", "For comparison, the crystal was relaxed again and calculated wholly in PBEsol, with a U of 3.9 eV on Mn. Its volume there is 0.5% larger. Its gap on the k-mesh is then 2.07 eV. That gives a largest longitudinal e of 0.20 C/m² and d of 3.7 pC/N. That relaxation, and any run in PBEsol with phonons or Berry phases, count in this record's times, but not in its values."]}, "run_times": {"this_property": ["r²SCAN+U finite-difference Γ-point phonons with their ground state (34 atoms, 50 k-points, spin-polarised): 26 min on 16 vCPUs (AMD EPYC).", "r²SCAN+U single point with Berry-phase polarisation, 40 runs (34 atoms, 4×4×4 k-mesh, spin-polarised): 21 to 63 s each on 16 vCPUs, summing to 33 min.", "HSE06 single point (34 atoms, 16 k-points, spin-polarised): 74 s on 16 vCPUs (AMD EPYC).", "HSE06 DFPT permittivity and Born charges with their ground state (34 atoms, 16 k-points, further k-points of its own for the field's response, spin-polarised): 6.7 min on 32 vCPUs (AMD EPYC).", "PBEsol+U single point (34 atoms, 25 k-points, spin-polarised): 22 s on 4 vCPUs (AMD EPYC).", "PBEsol+U single point (34 atoms, 108 k-points, spin-polarised): 31 s on 16 vCPUs (AMD EPYC).", "PBEsol+U relaxation (34 atoms, 25 k-points, spin-polarised, 7 steps): 19 s on 16 vCPUs (AMD EPYC).", "PBEsol+U single point with band energies, 2 runs (34 atoms, 108 k-points, spin-polarised): 53 s (bands at 41 k-points) and 62 s (bands at 45 k-points) on 16 vCPUs (AMD EPYC).", "PBEsol+U DFPT Γ-point phonons, permittivity and Born charges with their ground state (34 atoms, 50 k-points, further k-points of its own for the field's response, spin-polarised): 4.7 min on 16 vCPUs (AMD EPYC).", "PBEsol+U single point with Berry-phase polarisation (34 atoms, 3×3×3 k-mesh, spin-polarised): 30 s on 4 vCPUs (AMD EPYC).", "PBEsol+U single point with Berry-phase polarisation, 4 runs (34 atoms, 3×3×3 k-mesh, spin-polarised): 19 to 20 s each on 16 vCPUs (AMD EPYC), summing to 79 s.", "Together these used 22 vCPU-hours."]}}